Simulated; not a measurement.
{"formula": "BaCuAl2", "space_group": "Cmcm", "property": "electric field gradients and quadrupole couplings", "method": {"name": "r²SCAN", "program": "dft", "known_error": "In our tests on 74 crystals, 83 quadrupole couplings of various elements lay typically 10% from the measured ones, and within 25% four times in five, though small ones can be far off."}, "notes": ["The gradients are for atoms at rest. Vzz is the tensor's principal value of largest size. A coupling is the size of eQVzz/h, for the isotope's tabulated quadrupole moment Q (Stone, IAEA, INDC(NDS)-0833, 2021)."], "caution": "Some of these results are doubtful; see the notes after them.", "structure": {"cell": {"a": 4.172, "b": 12.51, "c": 7.293}, "sites": [["Ba", "4c", 0, 0.0388, 0.25], ["Cu", "4c", 0, 0.765, 0.25], ["Al", "8f", 0, 0.3101, 0.0666]], "relaxed_in": "r²SCAN", "starting_structure": "a calculated one from the Alexandria database"}, "values": {"sites": {"Ba": {"Vzz_1e21_V_per_m2": 15.1, "asymmetry": 0.64, "isotope": "137Ba", "quadrupole_coupling_size_MHz": 86.0, "highest_NQR_line_MHz": 45.9}, "Cu": {"Vzz_1e21_V_per_m2": 2.08, "asymmetry": 0.9, "Vzz_axis": "along b", "isotope": "63Cu", "quadrupole_coupling_size_MHz": 11.1, "highest_NQR_line_MHz": 6.25}, "Al": {"Vzz_1e21_V_per_m2": 1.78, "asymmetry": 0.38, "isotope": "27Al", "quadrupole_coupling_size_MHz": 6.3, "highest_NQR_line_MHz": 1.84}}}, "ground_state": {"method": "r²SCAN", "program": "dft", "energy_above_hull_meV_per_atom": 0, "magnetic_order": "none"}, "notes_on_the_results": {"notes": ["At Cu, a coarser mesh of k-points changes the gradient by 6%.", "By Löwdin's projections, Cu's d orbitals hold 9.71 electrons, and dxy + dx²−y² − (dxz + dyz)/2 − dz² is −0.07, with z along the axis of Vzz. These counts move charge from anions to cations, so they compare only between sites with like neighbours, and to about 0.03 electron. A positive imbalance makes Vzz more positive, but uneven p orbitals, which aren't counted, often outweigh it.", "At Ba and Al, a coarser mesh of k-points may change the gradient by up to a quarter, or by 0.04 × 10²¹ V/m² where it is small.", "Where the asymmetry is near 1, Vzz's sign and axis say little."]}, "run_times": {"this_property": ["r²SCAN single point with electric field gradients, 2 runs (8 atoms): 10 s (900 k-points) and 17 s (2,100 k-points) on 16 vCPUs (AMD EPYC).", "r²SCAN single point (8 atoms, 480 k-points): 24 s on 4 vCPUs (AMD EPYC).", "Together these used 8.8 vCPU-minutes."]}}